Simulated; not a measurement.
{"formula": "Ti8Sn2Sb", "space_group": "C2/m", "property": "altermagnetism and spin splitting", "method": {"name": "r²SCAN", "program": "dft", "known_error": "Its classing of a given order agreed with a second analysis for all 137 antiferromagnets in our tests, so it is as sure as the calculated order and structure."}, "notes": ["In the calculated order, spins are opposed in all of the Ti1–Ti2 pairs at 2.74 Å and in none of the Ti2–Ti3 pairs at 2.81 Å. An element's sites are numbered as they come in the structure. The real crystal's pattern can be another.", "The values leave out spin–orbit coupling.", "The remaining notes are on the crystal's structure and ground state.", "r²SCAN can give a metal moments that are too large, or that the real one lacks, and can choose the wrong order."], "values": {"is_altermagnet": false, "largest_spin_moment_within_a_sphere_μB": 1.04}, "structure": {"cell": {"a": 16.027, "b": 4.758, "c": 5.295, "beta": 94.31}, "sites": [["Ti", "4i", 0.0888, 0, 0.5352], ["Ti", "4i", 0.1731, 0, 0.1029], ["Ti", "4i", 0.2664, 0, 0.6664], ["Ti", "4i", 0.4542, 0, 0.7289], ["Sn", "4i", 0.3507, 0, 0.2088], ["Sb", "2a", 0, 0, 0]], "relaxed_in": "r²SCAN", "starting_structure": "a calculated one from the Alexandria database"}, "ground_state": {"method": "r²SCAN", "program": "dft", "energy_above_hull_meV_per_atom": 47, "magnetic_order": "antiferromagnetic"}, "notes_on_the_results": {"notes": ["It isn't an altermagnet, since an inversion takes one spin's atoms to the other's, which makes the two spins' bands the same at every k-point. None of the orders that were searched is one."]}}